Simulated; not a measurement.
{"formula": "Cs4P3", "space_group": "Cmcm", "property": "relaxed structure and formation energy", "method": {"name": "r²SCAN+rVV10", "program": "dft", "known_error": "On compounds with a large volume per atom in our tests, it missed measured formation enthalpies by 0.06 eV per atom and volumes by 1.7% on average. Its competing phases and elements may have used any of our builds. Put on one zero, their energies agreed within 0.13 meV per atom in nine of ten, but about one magnetic run in fifty ended in another state."}, "notes": ["A learned potential took the relaxation's first steps, and DFT finished it. No distortion of lower symmetry was looked for, except any that an order of spins or orbitals brings, so the crystal may be unstable against one.", "The hull is built from a list of measured and predicted phases of these elements, in the same method. Most of those were relaxed by a learned potential and then loosely by DFT, which in a few left the potential's cell as it was.", "A label such as Cs1 counts that element's sites, in the structure's order.", "The formation energy is relative to bcc Cs and black P (measured enthalpies usually start from red P or else from white P, which lies higher).", "Our list of phases has no other structure of this formula, so none was compared.", "r²SCAN+rVV10 can choose the wrong magnetic order, or give one to a crystal that really has none."], "caution": "Some of these results are doubtful; see the notes after them.", "structure": {"cell": {"a": 5.536, "b": 12.06, "c": 15.305}, "sites": [["Cs", "4a", 0, 0, 0], ["Cs", "4c", 0, 0.0207, 0.25], ["Cs", "8f", 0, 0.3134, 0.1145], ["P", "4c", 0, 0.7159, 0.25], ["P", "8f", 0, 0.3739, 0.6264]], "relaxed_in": "r²SCAN+rVV10", "before_relaxation": {"source": "a guess, made by putting other elements into another crystal's structure, and relaxing or resizing it with learned potentials", "space_group": "Cmcm", "cell": {"a": 5.428, "b": 12.465, "c": 15.806}, "sites": [["Cs", "4a", 0, 0, 0], ["Cs", "4c", 0, 0.0105, 0.25], ["Cs", "8f", 0, 0.3045, 0.1129], ["P", "4c", 0, 0.702, 0.25], ["P", "8f", 0, 0.3853, 0.63]]}}, "values": {"formation_energy_eV_per_atom": -0.554, "energy_above_hull_meV_per_atom": 1, "cohesive_energy_eV_per_atom": 2.52, "band_gap_eV": 0.45, "gap_is_direct": false, "least_direct_gap_eV": 0.59, "density_g_per_cm3": 4.06, "volume_Å3_per_atom": 36.5, "magnetic_order": "antiferromagnetic", "kind_of_order_is_decided_in_this_method": true, "net_moment_μB_per_formula_unit": 0.0, "dimensions_of_bonding": 3, "is_polar": false, "nearest_neighbours_Å": {"P–P": 2.18, "Cs–P": 3.58}, "neighbours": {"Cs1": "4 P at 3.70 Å [CsP₄ square, angles 83 to 97°]", "Cs2": "7 P (4 at 3.59, 2 at 3.63 and 1 at 3.68 Å)", "Cs3": "6 P at 3.58 to 3.77 Å", "P1": "2 P at 2.18 Å (120° apart) and 7 Cs (2 at 3.63, 4 at 3.65 and 1 at 3.68 Å)", "P2": "1 P at 2.18 Å and 8 Cs at 3.58 to 3.77 Å"}, "shortest_distances_of_other_pairs_Å": {"Cs–Cs": 3.83}, "lowest_mixture_of_other_formulas": [{"formula": "Cs5P4", "space_group": "C2/m", "share_of_atoms": 0.643, "formation_energy_eV_per_atom": -0.573, "structure_is_from": "Alexandria"}, {"formula": "Cs3P2", "space_group": "C2/c", "share_of_atoms": 0.357, "formation_energy_eV_per_atom": -0.523, "structure_is_by_analogy": true}], "energy_above_that_mixture_meV_per_atom": 1}, "notes_on_the_results": {"notes": ["The band gap is indirect, from the zone-boundary point k = (0, 1, 0.5) to the zone-boundary point k = (0.5, 0.5, 0.5). The least direct gap lies at a point near k = (0.28, 0.03, 0.05). Here k is in the reciprocal axes of the conventional cell.", "In r²SCAN+rVV10, a gap as narrow as this crystal's is often half the real one, or less."]}, "run_times": {"relaxation_and_ground_state": ["The learned potential PET-MAD, first guess at the structure, which DFT may not use (14 atoms): 9 s on 4 vCPUs (Intel Xeon).", "r²SCAN+rVV10 single point, 2 runs (14 atoms): 17 s (16 k-points, spin-polarised) and 25 s (80 k-points, light settings) on 4 vCPUs (Intel Xeon).", "r²SCAN+rVV10 single point, 8 runs (spin-polarised, light settings): from 9 s to 15 s (both of those: 14 atoms, 80 k-points) on 16 vCPUs, summing to 97 s.", "r²SCAN+rVV10 relaxation, 5 runs (14 atoms): from 8 s (80 k-points, 5 steps) to 48 s (80 k-points, spin-polarised, 4 steps) on 16 vCPUs, summing to 2.2 min.", "r²SCAN+rVV10 single point with band energies, 3 runs (14 atoms, 80 k-points, spin-polarised): from 32 s (bands at 17 k-points) to 2.1 min (bands at 60 k-points) on 16 vCPUs, summing to 3.2 min.", "Together these used 1.9 vCPU-hours."]}}